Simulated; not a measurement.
{"material": "amorphous SiO₂/largely crystalline HfO₂ with an oxide layer of 50% Dy and 50% Ra", "family": "dipole layers between amorphous silica and largely crystalline hafnia", "design": {"dopant": "Dy", "codopant": "Ra", "share": 50}, "added_cations_1e14_per_cm2": {"Dy": 3.63, "Ra": 3.63}, "method": "Learned potentials made this structure. NEP89 quenched the two films, and PET-MAD relaxed them, and then, with every mass set to 25 u, melted the middle of the stack at 5000 K, held it at 3200 K for 4.5 ps, cooled it to 1400 K in 9 ps and then to 100 K, and relaxed it. r²SCAN in our DFT code at 500 eV (PAW, Γ point, dipole correction) then relaxed it for up to 12 steps, towards 0.12 eV/Å. Atoms tagged 0 stayed where the potentials put them, and those tagged 2 moved as one body. The undoped stacks' and crystalline oxides' values were calculated beforehand in our DFT code, with the same PAW files. A threshold shift is the vacuum step of a blank, which is the same stack with a layer of HfO₂, less this stack's. The learned potential is poor for open 4f shells, so it melted Y in place of Dy, and only the DFT relaxation tells the two apart. There Dy is trivalent, with its 4f electrons held in the core, so their levels are left out of the gap.", "check_against_measurements": "This method missed its check: for six elements, differences between mean shifts were 0.32 V off, where 0.25 was allowed and predicting no change gives 0.44. That supports a large change's direction, and not its size. The other quantities are unchecked. Measured with Dy alone, in other stacks: about −0.25 V from a 1 nm cap, of which an unknown share reached the interface (Van Elshocht et al., Journal of Vacuum Science and Technology B 27, 209, 2009). No measured shift was compared for Ra.", "limits": "There is no silicon channel, gate metal or fixed charge, and the layer was put at the interface by hand. The potentials have no explicit long-range electrostatics. PET-MAD's energies favour large dipoles more than r²SCAN's do, so it probably exaggerates differences between layers. The slab's free faces can set its gap. The melt's height is fixed by an assumed volume for each oxide, which the added thickness mostly repeats.", "note": "This is one small glass. Its step scatters from glass to glass by 0.6 to 1.2 V, depending on the layer, so only the mean of many is a prediction. A state's shares are as our DFT code divides it among the atoms, and another division would give other shares.", "caution": "Some of these results are doubtful; see the notes after them.", "zero_of_the_shifts": "The blank only adds HfO₂ to HfO₂, which should shift nothing, yet its vacuum step lies 0.26 ± 0.05 V from that of the stack with no layer, for an unknown cause. So the zero of these shifts is unsure by about that much, and those from the blank were mostly more negative than the measured ones.", "threshold_shift_of_all_cells_V": {"mean": -0.805, "standard_error": 0.084, "cells": 126, "mean_from_the_stack_with_no_layer": -0.534}, "r2SCAN": {"vacuum_step_hafnia_less_silica_eV": -1.272, "slab_gap_eV": 4.042, "highest_filled_state_shares": {"O": 0.95, "Si": 0.0, "Hf": 0.05, "Dy": 0.0, "Ra": 0.0}, "lowest_empty_state_shares": {"O": 0.58, "Si": 0.02, "Hf": 0.1, "Dy": 0.07, "Ra": 0.23}, "threshold_shift_V": 0.505, "largest_force_left_eV_per_angstrom": 0.106, "dopants": {"Dy": {"effective_coordination_number": 5.0, "oxygen_bond_angstrom": 2.233, "share_of_its_oxygens_on_Si": 0.53, "share_of_its_oxygens_on_Hf": 0.53}, "Ra": {"effective_coordination_number": 6.47, "oxygen_bond_angstrom": 2.803, "share_of_its_oxygens_on_Si": 0.3, "share_of_its_oxygens_on_Hf": 0.78}}, "Si_O_Si_bridges": 42, "oxygens_on_one_Si": 12, "O_O_bonds": 0}, "structure_from_the_learned_potentials": {"cell_angstrom": [10.5, 10.5, 30.0], "elements": "O Si Si O O Si Si O O Si O O O O O O Si Si O O O O O Si O O O O O Si O O Si Si Si O O O O O Si O Si O O Si O Si O O O O O O Si Si Si O Si O Si O O O O O Si Si Si O O O O O Hf O O O O O Hf O Hf O Hf O O O O Hf O O O O O Hf O Hf Hf O Hf O O Hf Hf O O O O Hf O O Hf O O Hf Hf O Hf Hf O Hf Hf O O O Hf O O O O Hf O Hf O O Hf Hf O O O O O O O Dy Ra O Dy O O O Ra O Ra O Dy O O O Dy Ra", "tags": "100010010110110111110011000011111010011100101100100110011100101100100111222212212121221211222221122221211212112212211212111111212112211222111111111111111111111111", "positions_angstrom": [[0.383, 2.976, 10.6], [0.858, 0.258, 6.724], [0.683, 7.931, 6.376], [0.767, 7.976, 8.007], [6.828, 2.297, 13.3], [5.648, 7.048, 6.631], [1.409, 3.101, 6.789], [4.043, 4.932, 12.675], [6.904, 7.275, 5.579], [3.219, 3.556, 12.364], [0.858, 8.98, 12.453], [8.52, 2.298, 8.252], [4.147, 2.358, 12.965], [6.387, 10.18, 12.193], [2.857, 6.079, 8.096], [2.376, 6.85, 12.81], [9.937, 6.186, 14.947], [5.414, 2.274, 14.012], [9.728, 7.249, 11.242], [4.236, 10.465, 10.964], [10.346, 3.455, 6.531], [1.143, 9.414, 5.842], [1.863, 3.469, 13.275], [10.008, 8.806, 11.57], [4.306, 6.373, 5.975], [8.108, 4.556, 7.03], [7.948, 8.412, 7.663], [8.141, 2.042, 5.779], [8.836, 9.401, 12.501], [7.471, 2.474, 9.524], [9.188, 4.736, 11.528], [1.98, 8.16, 9.929], [3.854, 6.495, 12.205], [8.178, 8.204, 6.042], [5.804, 0.067, 10.659], [1.36, 10.481, 8.247], [1.685, 6.778, 5.848], [2.918, 3.344, 10.789], [6.4, 9.398, 9.674], [0.565, 7.383, 14.619], [8.206, 0.493, 6.332], [6.148, 6.028, 7.779], [9.564, 3.187, 11.478], [6.993, 0.261, 7.427], [10.425, 4.83, 14.216], [1.597, 8.052, 13.538], [1.627, 2.932, 8.376], [8.802, 3.104, 6.855], [10.246, 9.582, 10.152], [5.395, 8.51, 7.36], [6.852, 3.969, 9.281], [8.384, 2.301, 10.862], [3.748, 6.484, 10.589], [9.749, 0.4, 6.846], [2.838, 5.842, 6.502], [1.615, 3.684, 9.846], [8.622, 6.1, 10.85], [7.23, 6.506, 11.493], [6.639, 9.308, 8.095], [1.596, 1.596, 6.156], [0.401, 3.292, 14.028], [2.412, 4.269, 6.216], [4.888, 7.599, 12.841], [6.273, 1.445, 9.906], [9.667, 7.594, 5.853], [8.064, 9.692, 5.337], [2.45, 6.592, 9.596], [0.899, 9.18, 9.097], [7.376, 5.182, 8.347], [8.491, 5.965, 9.233], [9.835, 2.561, 12.988], [1.434, 5.318, 9.939], [4.615, 6.612, 22.851], [4.285, 8.362, 24.662], [3.136, 10.112, 24.236], [7.094, 4.862, 24.616], [3.175, 4.916, 20.747], [9.538, 8.365, 24.659], [7.136, 10.116, 22.656], [5.11, 4.72, 17.338], [0.473, 1.362, 23.13], [0.647, 8.326, 21.016], [5.729, 4.862, 23.138], [8.52, 6.821, 18.72], [3.139, 3.112, 24.234], [1.842, 4.868, 24.612], [8.488, 1.454, 20.24], [7.142, 6.606, 22.654], [0.555, 3.603, 18.726], [7.43, 10.126, 20.414], [4.612, 3.112, 22.843], [4.611, 10.115, 22.852], [9.864, 6.616, 22.846], [1.84, 1.362, 24.602], [9.537, 4.868, 24.663], [1.884, 9.932, 20.473], [3.182, 8.281, 20.759], [8.392, 6.613, 24.239], [5.727, 1.365, 23.141], [9.535, 1.358, 24.658], [8.391, 3.114, 24.244], [4.858, 8.718, 17.12], [1.887, 3.116, 22.65], [1.748, 3.363, 20.422], [4.682, 4.94, 19.347], [7.143, 3.113, 22.658], [3.327, 3.121, 19.091], [9.863, 3.116, 22.854], [5.092, 0.741, 14.638], [6.439, 3.124, 16.971], [9.857, 10.113, 22.841], [7.096, 8.362, 24.608], [9.689, 5.078, 18.4], [1.887, 10.11, 22.649], [1.891, 6.612, 22.65], [7.419, 3.059, 20.622], [7.381, 6.551, 20.533], [4.282, 1.367, 24.662], [4.69, 8.434, 19.354], [3.139, 6.612, 24.237], [8.226, 4.005, 17.378], [5.905, 10.398, 16.465], [2.019, 6.572, 20.517], [5.924, 6.675, 19.146], [6.153, 3.14, 19.048], [1.246, 1.38, 20.781], [0.478, 4.867, 23.135], [3.412, 10.173, 19.201], [1.844, 8.364, 24.606], [0.636, 6.633, 18.957], [2.626, 9.012, 14.322], [8.39, 10.112, 24.238], [7.093, 1.367, 24.617], [9.834, 8.267, 19.384], [4.949, 1.581, 17.175], [4.284, 4.858, 24.657], [0.477, 8.366, 23.131], [5.725, 8.364, 23.138], [0.832, 9.565, 18.747], [6.018, 1.339, 21.05], [0.665, 4.945, 21.051], [8.487, 4.743, 20.172], [8.476, 8.3, 20.882], [5.958, 8.473, 20.949], [8.494, 6.713, 14.455], [7.186, 7.905, 13.02], [2.854, 3.461, 16.388], [10.092, 5.942, 16.543], [4.689, 1.397, 19.329], [5.383, 3.384, 15.182], [8.622, 9.709, 18.751], [7.429, 1.328, 16.284], [9.809, 1.31, 17.74], [5.994, 4.875, 20.998], [6.768, 6.814, 16.575], [3.444, 6.634, 18.848], [4.236, 9.867, 12.996], [6.074, 10.123, 18.858], [0.542, 2.464, 15.376], [6.926, 9.348, 14.985], [7.876, 0.56, 13.699], [2.206, 8.081, 16.87]]}, "structure_after_r2SCAN": {"cell_angstrom": [10.5, 10.5, 30.0], "elements": "O Si Si O O Si Si O O Si O O O O O O Si Si O O O O O Si O O O O O Si O O Si Si Si O O O O O Si O Si O O Si O Si O O O O O O Si Si Si O Si O Si O O O O O Si Si Si O O O O O Hf O O O O O Hf O Hf O Hf O O O O Hf O O O O O Hf O Hf Hf O Hf O O Hf Hf O O O O Hf O O Hf O O Hf Hf O Hf Hf O Hf Hf O O O Hf O O O O Hf O Hf O O Hf Hf O O O O O O O Dy Ra O Dy O O O Ra O Ra O Dy O O O Dy Ra", "tags": "100010010110110111110011000011111010011100101100100110011100101100100111222212212121221211222221122221211212112212211212111111212112211222111111111111111111111111", "positions_angstrom": [[0.318, 3.091, 10.555], [0.858, 0.258, 6.724], [0.683, 7.931, 6.376], [0.767, 7.976, 8.007], [6.75, 2.426, 13.125], [5.648, 7.048, 6.631], [1.409, 3.101, 6.789], [4.027, 5.085, 12.63], [6.904, 7.275, 5.579], [3.174, 3.732, 12.304], [0.816, 9.114, 12.312], [8.52, 2.298, 8.252], [4.07, 2.51, 12.88], [6.355, 10.29, 12.145], [2.857, 6.079, 8.096], [2.343, 6.982, 12.676], [9.856, 6.415, 14.798], [5.367, 2.48, 13.89], [9.606, 7.356, 11.265], [4.202, 10.535, 10.911], [10.346, 3.455, 6.531], [1.143, 9.414, 5.842], [1.809, 3.711, 13.195], [9.93, 8.924, 11.508], [4.306, 6.373, 5.975], [8.108, 4.556, 7.03], [7.948, 8.412, 7.663], [8.141, 2.042, 5.779], [8.795, 9.591, 12.422], [7.47, 2.483, 9.515], [9.087, 4.821, 11.507], [1.975, 8.197, 9.926], [3.848, 6.639, 12.137], [8.178, 8.204, 6.042], [5.769, 0.116, 10.613], [1.36, 10.481, 8.247], [1.685, 6.778, 5.848], [2.883, 3.467, 10.737], [6.379, 9.417, 9.67], [0.526, 7.547, 14.455], [8.206, 0.493, 6.332], [6.148, 6.028, 7.779], [9.508, 3.286, 11.452], [6.993, 0.261, 7.427], [10.33, 4.987, 14.2], [1.569, 8.196, 13.388], [1.627, 2.932, 8.376], [8.802, 3.104, 6.855], [10.172, 9.603, 10.047], [5.395, 8.51, 7.36], [6.852, 3.969, 9.281], [8.373, 2.33, 10.854], [3.764, 6.546, 10.521], [9.749, 0.4, 6.846], [2.838, 5.842, 6.502], [1.572, 3.759, 9.809], [8.531, 6.187, 10.834], [7.118, 6.61, 11.411], [6.639, 9.308, 8.095], [1.596, 1.596, 6.156], [0.369, 3.477, 13.97], [2.412, 4.269, 6.216], [4.845, 7.768, 12.771], [6.262, 1.466, 9.846], [9.667, 7.594, 5.853], [8.064, 9.692, 5.337], [2.438, 6.632, 9.574], [0.899, 9.18, 9.097], [7.376, 5.182, 8.347], [8.473, 6.001, 9.215], [9.808, 2.703, 12.962], [1.376, 5.396, 9.899], [4.557, 7.087, 22.656], [4.227, 8.837, 24.466], [3.078, 10.587, 24.04], [7.036, 5.337, 24.42], [3.106, 5.377, 20.559], [9.48, 8.84, 24.464], [7.078, 10.591, 22.461], [5.056, 5.093, 17.139], [0.415, 1.837, 22.934], [0.568, 8.801, 20.831], [5.671, 5.336, 22.942], [8.44, 7.262, 18.579], [3.081, 3.587, 24.038], [1.784, 5.343, 24.416], [8.41, 1.907, 20.074], [7.084, 7.081, 22.459], [0.506, 4.069, 18.53], [7.351, 10.585, 20.225], [4.554, 3.587, 22.647], [4.553, 10.59, 22.656], [9.806, 7.091, 22.651], [1.782, 1.837, 24.406], [9.479, 5.343, 24.467], [1.799, 10.398, 20.249], [3.094, 8.742, 20.541], [8.334, 7.088, 24.044], [5.669, 1.84, 22.945], [9.477, 1.833, 24.462], [8.333, 3.588, 24.049], [4.764, 9.103, 16.976], [1.829, 3.591, 22.454], [1.675, 3.829, 20.209], [4.605, 5.387, 19.138], [7.085, 3.588, 22.462], [3.262, 3.576, 18.915], [9.805, 3.591, 22.658], [5.024, 0.975, 14.559], [6.393, 3.479, 16.793], [9.799, 10.588, 22.646], [7.038, 8.837, 24.412], [9.606, 5.515, 18.26], [1.829, 10.584, 22.453], [1.833, 7.087, 22.454], [7.34, 3.507, 20.428], [7.284, 7.017, 20.334], [4.224, 1.842, 24.466], [4.601, 8.871, 19.133], [3.081, 7.086, 24.042], [8.162, 4.389, 17.256], [5.875, 10.743, 16.393], [1.947, 7.03, 20.309], [5.837, 7.114, 18.951], [6.081, 3.552, 18.863], [1.191, 1.849, 20.584], [0.42, 5.342, 22.939], [3.321, 10.627, 18.99], [1.786, 8.839, 24.411], [0.549, 7.107, 18.767], [2.58, 9.166, 14.172], [8.332, 10.587, 24.042], [7.035, 1.842, 24.421], [9.73, 8.732, 19.221], [4.896, 1.961, 17.026], [4.226, 5.333, 24.461], [0.419, 8.841, 22.936], [5.667, 8.839, 22.942], [0.718, 10.041, 18.568], [5.944, 1.798, 20.868], [0.596, 5.415, 20.856], [8.405, 5.194, 20.022], [8.399, 8.77, 20.732], [5.881, 8.929, 20.748], [8.433, 6.922, 14.255], [7.137, 8.094, 12.878], [2.844, 3.789, 16.229], [9.944, 6.342, 16.408], [4.592, 1.846, 19.161], [5.37, 3.657, 14.986], [8.507, 10.151, 18.572], [7.378, 1.685, 16.106], [9.773, 1.775, 17.596], [5.913, 5.331, 20.804], [6.745, 7.146, 16.422], [3.35, 7.064, 18.658], [4.208, 10.062, 12.979], [5.981, 10.576, 18.677], [0.58, 2.632, 15.292], [6.902, 9.626, 14.914], [7.849, 0.754, 13.661], [2.025, 8.489, 16.748]]}, "notes_on_the_results": {"known_limit": "Where our DFT code holds a lanthanide's 4f shell in the core, it uses pslibrary's PAW files with an added f projector. That projector was set by agreement with VASP, so a repeat in VASP isn't wholly independent. "}, "run_times": ["melt and quench of 2 cells with the learned potential PET-MAD, 64 runs (162 atoms): 3,016 to 5,166 s each on 4 vCPUs (AMD EPYC, Intel Xeon).", "r²SCAN relaxation in our DFT code, 126 runs (162 atoms): 286 to 3,027 s each on 16 vCPUs (AMD EPYC, Intel Xeon).", "HSE06 single point in our DFT code, 4 runs (162 atoms): 567 to 840 s each on 16 vCPUs (AMD EPYC)."]}